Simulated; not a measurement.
{"formula": "Zr3Se", "space_group": "Pnma", "property": "dilute substitutional solute", "of": {"solute": "N", "on_the_site_of": "Se"}, "method": {"name": "r²SCAN supercell, relaxed in a fixed cell and corrected for its strain", "program": "dft", "known_error": "In pure non-magnetic metals, plain r²SCAN missed 22 measured heats of solution by 0.13 eV on average and up to 0.5, 32 changes of volume by 0.6 Å³ and up to 3.8, with transition metals' the worst, and 18 bindings with a vacancy by 0.07 eV and up to 0.2, and all three heats at saturation were 0.3 to 0.7 eV too high; no compound was checked."}, "notes": ["One atom of N took the place of one of Se in a supercell of 64 atoms that repeats every 11.4 Å, and the atoms were relaxed in the fixed cell."], "values": {"replaces": "Se", "heat_of_solution_from_its_element_eV": -1.63, "chemical_potential_of_the_replaced_atom_for_that_heat_from_its_element_eV": -3.17, "heat_of_solution_at_saturation_eV": 2.52, "change_of_volume_Å3_per_solute_atom": -6.5}, "structure": {"cell": {"a": 6.708, "b": 8.734, "c": 5.679}, "sites": [["Zr", "4c", 0.0233, 0.25, 0.1267], ["Zr", "8d", 0.1995, 0.0402, 0.6282], ["Se", "4c", 0.3956, 0.25, 0.9047]], "relaxed_in": "r²SCAN", "starting_structure": "a calculated one from the Alexandria database"}, "ground_state": {"method": "r²SCAN", "program": "dft", "energy_above_hull_meV_per_atom": 9, "magnetic_order": "none"}, "notes_on_the_results": {"notes": ["Its heat of solution on Se is −1.63 eV, counted from N₂ molecules, so dissolving it gives off heat. That is for the growth of the host that favours the solute most, with a chemical potential, counted from the element at 0 K, of −3.17 eV for Se, in equilibrium with elemental Zr and solid Zr₂Se from the Materials Project. At saturation the heat on Se is 2.52 eV, with chemical potentials, counted from the elements at 0 K, of −4.15 eV for N and −3.17 eV for Se, in equilibrium with elemental Zr, solid Zr₂Se from the Materials Project and solid Zr₄N from Alexandria. That heat depends on how stable solid Zr₄N really is, for which only a predicted structure was used. The higher the heat at saturation, the less dissolves there. The other elements' sites weren't calculated, and may be cheaper.", "Relaxing moves the nearest atoms: 9 Zr by between 0.37 Å inwards and 0.22 Å outwards. The N ends 0.72 Å off the site, and as nearest neighbours has 5 Zr at 2.25 to 2.35 Å. By the cell's stress and the host's bulk modulus, each atom of N would shrink the crystal by 6.5 Å³, or 31% of a mean atom's volume. This state has no moments, and no run started with one on the solute.", "No site between the atoms was calculated. The cell was relaxed again after the N had been pushed 0.3 Å off its place, so that no symmetry could hold it. That lowered the cell's energy by 0.12 eV for the lone N on Se, and the results above are for that form. A lower form may still have been missed. Zero-point motion and the entropy of vibrations are left out."]}, "run_times": {"this_property": ["Choice of a supercell: 3 s on 16 vCPUs (AMD EPYC).", "r²SCAN single point, 7 runs: from 48 s (16 atoms, 500 k-points) to 11 min (64 atoms, 5×5×5 k-mesh) on 16 vCPUs, summing to 23 min.", "r²SCAN relaxation in a fixed cell, 4 runs (64 atoms, 16 k-points): from 67 s (4 steps) to 5.0 min (9 steps) on 16 vCPUs (Intel Xeon), summing to 13 min.", "Together these used 9.6 vCPU-hours.", "Its runs, timed or not, include those on the perfect crystal, but not any shared ones behind its elements' energies and its competing phases."]}}